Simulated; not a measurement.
{"formula": "KLaP2S6", "space_group": "P2_1/c", "property": "lattice thermal conductivity", "of": {"temperature_K": 600}, "method": {"name": "the phonons' Boltzmann equation with three-phonon, four-phonon and isotope scattering, and wave-like tunnelling between branches, on forces from r²SCAN", "program": "The DFT code, phono3py 4.13 and FourPhonon 1.3, with our own scripts for the force constants", "known_error": "In our test of r²SCAN near 300 K on 7 crystals with such strongly damped phonons, it was typically a factor of 1.4 from the measured value, and mostly too low."}, "notes": ["The conductivity is a mean over directions, for the perfect lattice as it is at 0 K, whether or not that survives to this temperature.", "The force constants were fitted to the forces in 70 randomly displaced supercells, with Born charges found by perturbation theory with r²SCAN.", "The strongest bonds set the cubic forces' share, which says little of a loosely held atom.", "The carriers' medians are weighted by the heat that each mode carries, and that of the free path needn't be the product of the other two. These medians follow whichever modes still carry the heat, so more scattering can raise them.", "The carriers' speed along a direction is only its part that way, and the figures that name no direction are of the mean.", "Branches are counted from the lowest at each wavevector.", "The phonons' mesh has 105 wavevectors, and a listed mode's share of the heat is that of all its equivalent wavevectors together. The modes nearest Γ also stand for the longer waves that the mesh misses, so their shares, and those of the lowest frequencies, depend on the mesh.", "Tunnelling between branches is in the conductivity, and is left out of the shares of the heat and of the medians.", "Wavevectors q are in the reciprocal axes of the conventional cell.", "The remaining notes are on the crystal's structure and ground state.", "The gap in r²SCAN is typically 20 to 30% too narrow, by our tests."], "caution": "Some of these results are doubtful; see the notes after them.", "values": {"conductivity_W_per_m_K": 0.65, "conductivity_by_axis_W_per_m_K": {"a": 0.36, "b": 0.75, "c": 0.89}, "principal_conductivities_W_per_m_K": [0.31, 0.75, 0.89], "isotopically_pure_conductivity_W_per_m_K": 0.65, "conductivity_in_100_nm_grains_W_per_m_K": 0.58, "conductivity_by_axis_within_one_100_nm_grain_W_per_m_K": {"a": 0.34, "b": 0.65, "c": 0.8}, "frequency_below_which_heat_is_carried_in_100_nm_grains_cm-1": {"50%": 34, "90%": 68}, "percent_of_heat_by_the_lowest_three_branches_in_100_nm_grains": 77, "lattice_thermal_diffusivity_mm2_per_s": 0.41, "isochoric_heat_capacity_MJ_per_m3_K": 1.6, "heat_carriers": {"median_free_path_nm": 10, "median_speed_km_per_s": 2.1, "median_lifetime_ps": 4.6, "percent_of_heat_capacity_that_carries_half_the_heat": 0.61}, "heat_carriers_along_the_best_direction": {"median_speed_km_per_s": 2.0, "median_lifetime_ps": 3.8, "percent_of_heat_capacity_that_carries_half_the_heat": 0.4}, "heat_carriers_along_the_worst_direction": {"median_speed_km_per_s": 0.88, "median_lifetime_ps": 4.9, "percent_of_heat_capacity_that_carries_half_the_heat": 0.22}, "frequency_below_which_heat_is_carried_cm-1": {"50%": 31, "90%": 61}, "percent_of_heat_by_frequency_cm-1": {"0 to 20": 19, "20 to 30": 25, "30 to 40": 24, "40 to 50": 13, "50 to 60": 8, "60 to 70": 3, "70 to 80": 2, "80 to 90": 1, "90 to 100": 1, "over 100": 4}, "percent_of_heat_by_branch": {"1": 28, "2": 27, "3": 25, "4": 4, "5": 4, "6": 2, "7 to 120": 11}, "modes_that_carry_the_most_heat": [{"branch": 3, "at": "q = (0, 1/7, 0)", "equivalent_wavevectors": 2, "frequency_cm-1": 23, "speed_km_per_s": 3.6, "lifetime_ps": 14, "percent_of_heat": 4.8}, {"branch": 3, "at": "q = (0, 1/7, 1/5)", "equivalent_wavevectors": 4, "frequency_cm-1": 38, "speed_km_per_s": 4.0, "lifetime_ps": 5.0, "percent_of_heat": 4.1}, {"branch": 1, "at": "q = (0, 1/7, 0)", "equivalent_wavevectors": 2, "frequency_cm-1": 12, "speed_km_per_s": 2.1, "lifetime_ps": 35, "percent_of_heat": 4.1}, {"branch": 2, "at": "q = (0, 0, 1/5)", "equivalent_wavevectors": 2, "frequency_cm-1": 17, "speed_km_per_s": 2.7, "lifetime_ps": 17, "percent_of_heat": 3.4}, {"branch": 3, "at": "q = (0, 0, 1/5)", "equivalent_wavevectors": 2, "frequency_cm-1": 27, "speed_km_per_s": 4.2, "lifetime_ps": 6.9, "percent_of_heat": 3.3}, {"branch": 2, "at": "q = (0, 1/7, 0)", "equivalent_wavevectors": 2, "frequency_cm-1": 18, "speed_km_per_s": 2.8, "lifetime_ps": 14, "percent_of_heat": 3.0}, {"branch": 1, "at": "q = (0, 1/7, 1/5)", "equivalent_wavevectors": 4, "frequency_cm-1": 18, "speed_km_per_s": 2.1, "lifetime_ps": 14, "percent_of_heat": 3.0}, {"branch": 2, "at": "q = (0, 1/7, 1/5)", "equivalent_wavevectors": 4, "frequency_cm-1": 20, "speed_km_per_s": 2.4, "lifetime_ps": 8.6, "percent_of_heat": 2.5}], "heat_capacity_weighted_anharmonic_linewidth_percent_of_frequency": 5.6, "cubic_forces_at_classical_thermal_displacements_percent_of_harmonic": 24, "four_phonon_percent_of_heat_carrying_phonons_scattering": 12, "tunnelling_percent_of_conductivity": 34}, "structure": {"cell": {"a": 12.103, "b": 7.608, "c": 11.451, "beta": 109.74}, "sites": [["K", "4e", 0.1293, 0.0949, 0.3736], ["La", "4e", 0.3505, 0.607, 0.5965], ["P", "4e", 0.2097, 0.6179, 0.2658], ["P", "4e", 0.3286, 0.1, 0.754], ["S", "4e", 0.1145, 0.5239, 0.3645], ["S", "4e", 0.1297, 0.7011, 0.0904], ["S", "4e", 0.2255, 0.2147, 0.1443], ["S", "4e", 0.323, 0.6932, 0.8604], ["S", "4e", 0.4099, 0.1833, 0.931], ["S", "4e", 0.4452, 0.5171, 0.1846]], "relaxed_in": "r²SCAN", "starting_structure": "a measured one from the Crystallography Open Database"}, "ground_state": {"method": "r²SCAN", "program": "dft", "energy_above_hull_meV_per_atom": 0, "magnetic_order": "none"}, "notes_on_the_results": {"notes": ["The direction of the lowest principal value lies 3° from the normal to b and c.", "The conductivity would be 10% higher without four-phonon scattering, and unchanged in the relaxation-time approximation.", "Our own correction for the longest sound waves, which phono3py's mesh samples poorly, gives 11% of the conductivity.", "The grains' walls are taken to scatter every phonon. The conductivity in grains includes 0.22 W/(m K) of tunnelling, which was calculated again with the walls' scattering added to the modes' widths. The values by axis within one grain include tunnelling.", "Tunnelling isn't calculated again for the mean values without four-phonon scattering and with one isotope of each element, but is held at 0.22 W/(m K).", "By the fitted force constants, the lowest optical mode at Γ is 48 cm⁻¹, moving the atoms mostly along b, with 41% of its kinetic energy on S, 33% on La, 14% on K and 13% on P; and the lowest mode of the waves that double the cell, at q = (1/2, 0, 0), is 17 cm⁻¹, moving the atoms mostly along b, with 44% of its kinetic energy on S, 34% on La and 15% on P. Under 40 cm⁻¹ the fit can be off by tens of cm⁻¹, and can hide a weak instability. A mode can be low because its atoms are heavy, so these shares needn't show which atom is held most loosely.", "At 600 K its phonons are strongly damped. Heat then also shifts their frequencies, which is left out, and can change the value by a third or more.", "A separate calculation of its harmonic spectrum, by frozen waves, found no imaginary mode at its own wavevectors."]}, "run_times": {"this_property": ["Drawing of randomly displaced supercells: 4 s on 4 vCPUs (AMD EPYC).", "r²SCAN single point, 74 runs: from 12 s (120 atoms, 3 k-points) to 4.9 min (200 atoms, 2×2×2 k-mesh) on 16 vCPUs, summing to 73 min.", "r²SCAN DFPT permittivity and Born charges with their ground state (40 atoms, 12 k-points, further k-points of its own for the field's response): 85 s on 16 vCPUs (Intel Xeon).", "phono3py and FourPhonon, phonon Boltzmann transport with three-phonon scattering and randomly sampled four-phonon processes, after a fit of force constants to given forces (40 atoms, 105 three-phonon q-points): 13 min on 16 vCPUs (Intel Xeon).", "Together these used 23 vCPU-hours."]}}